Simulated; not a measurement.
{"formula": "MnFeCo4Ga2", "space_group": "R-3m", "property": "relaxed structure and formation energy", "method": {"name": "r²SCAN", "program": "dft", "known_error": "On magnetic metals in our tests, it missed measured formation enthalpies by 0.08 eV per atom and volumes by 2% on average. Its competing phases and elements may have used any of our builds. Put on one zero, their energies agreed within 0.13 meV per atom in nine of ten, but about one magnetic run in fifty ended in another state."}, "notes": ["A learned potential took the relaxation's first steps, and DFT finished it. No distortion of lower symmetry was looked for, except any that an order of spins or orbitals brings, so the crystal may be unstable against one.", "The hull is built from a list of measured and predicted phases of these elements, in the same method. Most of those were relaxed by a learned potential and then loosely by DFT, which in a few left the potential's cell as it was.", "In our tests the cohesive energies of 22 transition metals missed by 0.4 eV per atom on average, and a compound carries its elements' errors in proportion.", "The states at the Fermi level are averaged over about 0.1 eV.", "A label such as Co1 counts that element's sites, in the structure's order.", "Our list of phases has no other structure of this formula, so none was compared.", "r²SCAN puts the magnetic metals Cr, Fe and Co too low in energy beside many of their compounds, so one that has been made can seem unstable, most of all where that element is among its competing phases. In our tests, the formation energies of CoSb, Co₂P, Zr₂Co, HfCo₂, FeGe, FeSi and Cr₃Si lay about 0.1 to 0.2 eV per atom above measured ones, but those of Pt's alloys with Cr or Fe (CrPt₃, FePt, FePt₃ and Fe₃Pt) lay about as far below.", "r²SCAN can give a metal moments that are too large, or that the real one lacks, and can choose the wrong order."], "structure": {"cell": {"a": 4.015, "c": 19.667}, "sites": [["Mn", "3a", 0, 0, 0], ["Fe", "3b", 0, 0, 0.5], ["Co", "6c", 0, 0, 0.1264], ["Co", "6c", 0, 0, 0.3764], ["Ga", "6c", 0, 0, 0.2514]], "relaxed_in": "r²SCAN", "before_relaxation": {"source": "a guess, made by putting other elements into another crystal's structure, and relaxing or resizing it with learned potentials", "space_group": "R-3m", "cell": {"a": 4.012, "c": 19.653}, "sites": [["Mn", "3a", 0, 0, 0], ["Fe", "3b", 0, 0, 0.5], ["Co", "6c", 0, 0, 0.1265], ["Co", "6c", 0, 0, 0.3765], ["Ga", "6c", 0, 0, 0.2514]]}}, "values": {"formation_energy_eV_per_atom": -0.244, "energy_above_hull_meV_per_atom": 0, "cohesive_energy_eV_per_atom": 4.3, "band_gap_eV": 0.0, "states_at_fermi_level_per_eV_per_atom": 0.58, "unenhanced_sommerfeld_coefficient_mJ_per_K2_per_mol_of_atoms": 1.37, "density_g_per_cm3": 8.82, "volume_Å3_per_atom": 11.44, "magnetic_order": "ferromagnetic", "kind_of_order_is_decided_in_this_method": true, "net_moment_μB_per_formula_unit": 9.89, "dimensions_of_bonding": 3, "is_polar": false, "nearest_neighbours_Å": {"Fe–Co": 2.43, "Co–Ga": 2.44, "Mn–Co": 2.47}, "neighbours": {"Mn": "8 Co (6 at 2.47 and 2 at 2.49 Å) and 6 Ga at 2.82 Å", "Fe": "8 Co (2 at 2.43 and 6 at 2.45 Å) and 6 Ga at 2.85 Å", "Co1": "3 Fe at 2.45 Å, 4 Ga (1 at 2.46 and 3 at 2.48 Å), 1 Mn at 2.49 Å and 6 Co (3 at 2.81 and 3 at 2.84 Å)", "Co2": "1 Fe at 2.43 Å, 4 Ga (3 at 2.44 and 1 at 2.46 Å), 3 Mn at 2.47 Å and 6 Co (3 at 2.84 and 3 at 2.87 Å)", "Ga": "8 Co (3 at 2.44, 2 at 2.46 and 3 at 2.48 Å), 3 Mn at 2.82 Å and 3 Fe at 2.85 Å"}, "shortest_distances_of_other_pairs_Å": {"Ga–Ga": 3.97}, "lowest_mixture_of_other_formulas": [{"formula": "MnFe3Co8Ga4", "space_group": "R-3m", "share_of_atoms": 0.545, "formation_energy_eV_per_atom": -0.249, "structure_is_by_analogy": true}, {"formula": "Mn4FeCo10Ga5", "space_group": "R-3m", "share_of_atoms": 0.455, "formation_energy_eV_per_atom": -0.231, "structure_is_by_analogy": true}], "energy_above_that_mixture_meV_per_atom": -2}, "notes_on_the_results": {"notes": ["The formation energy is relative to antiferromagnetic δ-Mn (lower in r²SCAN than its usual form), ferromagnetic bcc Fe, ferromagnetic fcc Co (lower in r²SCAN than its usual form) and α-Ga.", "The relaxed crystal is itself among the listed phases, one built by analogy with a form of VFeCo₄Ga₂."]}, "run_times": {"relaxation_and_ground_state": ["The learned potential PET-OMat, first guess at the structure, which DFT may not use (8 atoms): 10 s on 4 vCPUs (AMD EPYC).", "r²SCAN single point, 11 runs (8 atoms, spin-polarised): from 10 s (108 k-points) to 30 s (392 k-points, light settings) on 4 vCPUs (AMD EPYC), summing to 3.5 min.", "r²SCAN single point, 11 runs (16 atoms, spin-polarised): from 12 s (196 k-points, light settings) to 27 s (432 k-points) on 16 vCPUs (AMD EPYC), summing to 3.3 min.", "r²SCAN relaxation, 4 runs (spin-polarised): from 12 s (8 atoms, 500 k-points, 5 steps) to 37 s (16 atoms, 224 k-points, 8 steps) on 16 vCPUs (AMD EPYC), summing to 1.9 min.", "r²SCAN single point with band energies (8 atoms, 864 k-points, bands at 213 k-points, spin-polarised): 25 s on 16 vCPUs (AMD EPYC).", "Together these used 1.7 vCPU-hours."]}}